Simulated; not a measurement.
{"formula": "RbDyMo2O8", "space_group": "P-3m1", "property": "refractive index and optical absorption", "method": {"name": "r²SCAN by independent particles, moved to HSE06's gap, without excitons, local fields, phonons or spin–orbit coupling", "program": "our DFT code", "known_error": "We have no test with 4f electrons held in the core, and in our tests on 54 other crystals with direct gaps over 1.2 eV, it missed the refractive index measured below the gap by 3% on average."}, "notes": ["The 4f electrons of Dy are held in the core, so every transition from or to them is missing, and the real crystal can absorb light below these onsets.", "The onsets share the error of HSE06's gap. In our tests on 35 oxides of early transition metals to which it gave over 4 eV, HSE06's gap was always wider than the measured one, mostly an edge of absorption, by 1.0 eV on average.", "The remaining notes are on the crystal's structure and ground state.", "Dy is calculated as trivalent, with its 4f electrons held in the core, so their moment and levels are left out. Its PAW file is pslibrary's, regenerated with an added f projector that was set by agreement with VASP.", "The gap in r²SCAN is usually too narrow, but the 4f levels that are left out, above all Pr's and Tb's, can really lie inside a wide gap, and make the real one narrower still."], "values": {"refractive_index_at_long_wavelengths": 1.78, "electronic_permittivity": 3.17, "refractive_index_at_589_nm": 1.82, "refractive_index_at_589_nm_by_polarisation": {"across c": 1.8, "along c": 1.85}, "birefringence_at_long_wavelengths": 0.041, "birefringence_at_589_nm": 0.043, "abbe_number": 31, "onset_of_direct_absorption_at_1_per_μm_eV": 5.63, "onset_above_band_gap_eV": 0.08, "onset_of_direct_absorption_at_10_per_μm_eV": 5.76, "direct_absorption_at_589_nm_per_μm": 0, "efficiency_of_an_ideal_solar_cell_0.5_μm_thick_by_direct_absorption_percent": 0.0}, "structure": {"cell": {"a": 5.971, "c": 7.705}, "sites": [["Rb", "1a", 0, 0, 0], ["Dy", "1b", 0, 0, 0.5], ["Mo", "2d", "1/3", "2/3", 0.2455], ["O", "2d", "1/3", "2/3", 0.0222], ["O", "6i", 0.1703, 0.8297, 0.3201]], "relaxed_in": "r²SCAN", "starting_structure": "a calculated one from the Open Quantum Materials Database"}, "ground_state": {"method": "r²SCAN", "program": "our DFT code", "energy_above_hull_meV_per_atom": 33, "magnetic_order_without_4f_moments": "none"}, "notes_on_the_results": {"notes": ["Every transition is moved up by 1.05 eV, which makes the least direct gap 5.57 eV, as in HSE06. The band gap in HSE06 is 5.55 eV, and without phonons nothing is absorbed between the two.", "The transition across r²SCAN's least direct gap, at Γ, is forbidden or nearly so: its Kane energy 2|p|²/m is under 0.01 eV. The first transition at that point whose mean Kane energy is 1 eV or more lies 0.08 eV higher.", "The polarisations' onsets lie close together: their spread, from where one reaches 1 per μm to where all do, is 0.02 eV.", "Up to 13 eV, the mean ε₂, smoothed by 0.1 eV, has peaks of 6.4 at 6.3 eV, 3.7 at 8.2 eV, 3.9 at 8.8 eV and 3.2 at 11.0 eV.", "The remaining notes are on the crystal's structure and ground state.", "The crystal lies 33 meV per atom above another structure of this formula, one from the Materials Project in space group Pbcn."]}, "run_times": {"this_property": ["Our DFT code, HSE06 single point with band energies (12 atoms, 36 k-points, bands at 3 k-points): 70 s on 16 vCPUs (Intel Xeon).", "Our DFT code, r²SCAN single point with independent-particle optics (12 atoms, 100 k-points, 110 bands, k·p interpolation between the k-points): 59 s on 4 vCPUs (Intel Xeon).", "Our DFT code, r²SCAN single point with independent-particle optics (12 atoms, 100 k-points, 1 k-point for the optics, 43 empty bands): 17 s on 4 vCPUs (Intel Xeon).", "Together these used 24 vCPU-minutes."]}}